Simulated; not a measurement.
{"material": "Si₀.₄₀₆₂₅Ge₀.₅₉₃₇₅/Si₀.₆₂₅Ge₀.₃₇₅ on Si₀.₅Ge₀.₅(001)", "family": "junctions of silicon, germanium and tin", "design": {"substrate": "Si0.5Ge0.5", "face": "001", "first": "Si0.40625Ge0.59375", "second": "Si0.625Ge0.375"}, "junction": "Si₀.₄₀₆₂₅Ge₀.₅₉₃₇₅/Si₀.₆₂₅Ge₀.₃₇₅ on Si₀.₅Ge₀.₅(001)", "substrate": "Si0.5Ge0.5", "face": "001", "method": "VASP. Each layer is strained to the substrate's lattice and relaxed in r²SCAN+rVV10. Its band edges are HSE06's, plus the shift that spin–orbit coupling gives the valence edge in r²SCAN. A superlattice of the two, relaxed in r²SCAN, lines them up. An alloy's conduction edge is the centre of its lowest unfolded valley. Its valence edge comes from the centre of its cell's three top levels, split again by the standard three-band formula, with its parents' calculated splitting under this strain and the cell's own strength of spin–orbit coupling.", "check_against_measurements": {"summary": "Against 19 measured junctions on (001), the barrier for holes missed by 0.10 eV on average, which passed narrowly. Most were measured by only one laboratory each, 17 have pure silicon as one side, and only three differ in tin, by up to 10%. The four barriers for electrons all join silicon to alloys with at most 35% germanium, so those in germanium-rich or tin alloys are unchecked, as are junctions of germanium with its tin alloys, the (110) face and the gaps.", "properties": {"barrier for holes": {"bar": "met", "least_change_taken_as_resolved": "0.2 eV"}, "barrier for electrons": {"bar": "missed, with only four measured junctions against the six needed, though those were 0.05 eV off on average", "least_change_taken_as_resolved": "0.2 eV"}}}, "limits": "The atoms are at rest and the interfaces abrupt. Each layer is taken as coherent and uniform, whether or not it could be grown so. This method's gaps are mostly too small, by up to about 0.3 eV in cubic III–V compounds, 0.5 in cubic II–VI ones and 0.9 in ZnO, so it can close a narrow gap that is really open. Against the centre of the top levels in cells of 256 atoms, in r²SCAN without spin–orbit coupling, an alloy's valence edge was mostly within 0.04 eV, but up to 0.12 too low in alloys of very unlike anions, whose highest, partly localised level lay up to 0.18 above it. The small cell also mixes the valleys, so the conduction edge can lie 0.3 eV above the cell's lowest level, and is then uncertain by about 0.1.", "definition": "A barrier is the step in energy that a carrier meets in passing from the first layer into the second, as the mean of the superlattice's two interfaces. For electrons it is the second layer's conduction edge less the first's, and for holes the first layer's valence edge less the second's.", "barriers_eV": {"HSE06": {"electrons": -0.212, "holes": 0.143}, "HSE06 with spin–orbit coupling": {"electrons": -0.212, "holes": 0.178}}, "alignment_as_calculated": "of type II, with electrons in the second layer and holes in the first, whose edges lie 0.74 eV apart, though its smaller barrier is near enough to zero for the method's error to change the type", "first_layer": {"material": "Si0.40625Ge0.59375", "cell": "one special quasirandom structure of 32 atoms", "unstrained_a_by_Vegards_law_A": 5.561, "mean_strain_in_plane_percent": -0.36, "strain_along_growth_axis_percent": 0.03, "mean_tensile_stress_in_plane_GPa": -0.4, "mean_bond_lengths_A": {"Ge–Ge": 2.436, "Si–Ge": 2.393, "Si–Si": 2.361}, "band_gap_eV": {"HSE06": 1.021, "HSE06 with spin–orbit coupling": 0.955}, "HSE06_valleys_above_conduction_edge_eV": {"Δ": [0.0, 0.0, 0.0], "X": [0.13, 0.1, 0.1], "L": [0.31, 0.32, 0.33, 0.32], "Γ": [1.22]}, "splitting_of_top_two_valence_bands_from_its_parents_under_this_strain_eV": 0.032, "small_cells_own_highest_level_above_the_valence_edge_eV": 0.003, "structure_before_relaxing": {"cell_A": [[7.836, 0.0, 0.0], [0.0, 7.836, 0.0], [0.0, 0.0, 11.16]], "symbols": ["Si", "Si", "Ge", "Ge", "Ge", "Si", "Si", "Ge", "Ge", "Ge", "Ge", "Ge", "Ge", "Si", "Ge", "Ge", "Si", "Ge", "Si", "Ge", "Ge", "Si", "Ge", "Si", "Si", "Ge", "Ge", "Si", "Ge", "Ge", "Si", "Si"], "positions_A": [[0.0, 0.0, 0.697], [1.959, 0.0, 2.092], [1.959, 1.959, 3.487], [0.0, 1.959, 4.882], [0.0, 0.0, 6.277], [1.959, 0.0, 7.672], [1.959, 1.959, 9.067], [0.0, 1.959, 10.462], [0.0, 3.918, 0.697], [1.959, 3.918, 2.092], [1.959, 5.877, 3.487], [0.0, 5.877, 4.882], [0.0, 3.918, 6.277], [1.959, 3.918, 7.672], [1.959, 5.877, 9.067], [0.0, 5.877, 10.462], [3.918, 0.0, 0.697], [5.877, 0.0, 2.092], [5.877, 1.959, 3.487], [3.918, 1.959, 4.882], [3.918, 0.0, 6.277], [5.877, 0.0, 7.672], [5.877, 1.959, 9.067], [3.918, 1.959, 10.462], [3.918, 3.918, 0.697], [5.877, 3.918, 2.092], [5.877, 5.877, 3.487], [3.918, 5.877, 4.882], [3.918, 3.918, 6.277], [5.877, 3.918, 7.672], [5.877, 5.877, 9.067], [3.918, 5.877, 10.462]]}, "structure_after_relaxing": {"cell_A": [[7.836, 0.0, 0.0], [0.0, 7.836, 0.0], [0.0, 0.0, 11.125]], "symbols": ["Si", "Si", "Ge", "Ge", "Ge", "Si", "Si", "Ge", "Ge", "Ge", "Ge", "Ge", "Ge", "Si", "Ge", "Ge", "Si", "Ge", "Si", "Ge", "Ge", "Si", "Ge", "Si", "Si", "Ge", "Ge", "Si", "Ge", "Ge", "Si", "Si"], "positions_A": [[0.025, -0.0, 0.709], [1.971, -0.007, 2.03], [1.966, 1.925, 3.436], [-0.023, 1.95, 4.852], [-0.004, 0.004, 6.321], [1.975, 0.024, 7.676], [1.995, 1.955, 9.03], [0.035, 1.925, 10.417], [-0.005, 3.919, 0.684], [1.997, 3.927, 2.052], [1.994, 5.914, 3.459], [0.013, 5.885, 4.876], [0.027, 3.913, 6.292], [1.972, 3.893, 7.68], [1.989, 5.88, 9.034], [-0.023, 5.912, 10.423], [3.894, 0.004, 0.662], [5.867, 0.026, 2.053], [5.869, 1.953, 3.464], [3.94, 1.946, 4.856], [3.92, -0.024, 6.286], [5.86, -0.028, 7.682], [5.843, 1.926, 9.057], [3.887, 1.952, 10.439], [3.921, 3.915, 0.636], [5.837, 3.891, 2.076], [5.845, 5.882, 3.488], [3.907, 5.889, 4.878], [3.891, 3.939, 6.256], [5.865, 3.948, 7.687], [5.846, 5.911, 9.063], [3.937, 5.886, 10.444]]}}, "second_layer": {"material": "Si0.625Ge0.375", "cell": "one special quasirandom structure of 32 atoms", "unstrained_a_by_Vegards_law_A": 5.514, "mean_strain_in_plane_percent": 0.49, "strain_along_growth_axis_percent": -0.64, "mean_tensile_stress_in_plane_GPa": 1.1, "mean_bond_lengths_A": {"Ge–Ge": 2.44, "Si–Ge": 2.398, "Si–Si": 2.364}, "band_gap_eV": {"HSE06": 0.952, "HSE06 with spin–orbit coupling": 0.92}, "HSE06_valleys_above_conduction_edge_eV": {"Δ": [0.13, 0.13, 0.0], "X": [0.25, 0.22, 0.14], "L": [0.64, 0.65, 0.64, 0.64], "Γ": [1.84]}, "splitting_of_top_two_valence_bands_from_its_parents_under_this_strain_eV": 0.047, "small_cells_own_highest_level_above_the_valence_edge_eV": 0.002, "structure_before_relaxing": {"cell_A": [[7.836, 0.0, 0.0], [0.0, 7.836, 0.0], [0.0, 0.0, 10.977]], "symbols": ["Si", "Si", "Si", "Si", "Si", "Si", "Si", "Ge", "Si", "Si", "Si", "Si", "Si", "Si", "Ge", "Ge", "Ge", "Si", "Si", "Si", "Ge", "Si", "Ge", "Ge", "Ge", "Ge", "Ge", "Si", "Ge", "Ge", "Si", "Si"], "positions_A": [[0.0, 0.0, 0.686], [1.959, 0.0, 2.058], [1.959, 1.959, 3.43], [0.0, 1.959, 4.803], [0.0, 0.0, 6.175], [1.959, 0.0, 7.547], [1.959, 1.959, 8.919], [0.0, 1.959, 10.291], [0.0, 3.918, 0.686], [1.959, 3.918, 2.058], [1.959, 5.877, 3.43], [0.0, 5.877, 4.803], [0.0, 3.918, 6.175], [1.959, 3.918, 7.547], [1.959, 5.877, 8.919], [0.0, 5.877, 10.291], [3.918, 0.0, 0.686], [5.877, 0.0, 2.058], [5.877, 1.959, 3.43], [3.918, 1.959, 4.803], [3.918, 0.0, 6.175], [5.877, 0.0, 7.547], [5.877, 1.959, 8.919], [3.918, 1.959, 10.291], [3.918, 3.918, 0.686], [5.877, 3.918, 2.058], [5.877, 5.877, 3.43], [3.918, 5.877, 4.803], [3.918, 3.918, 6.175], [5.877, 3.918, 7.547], [5.877, 5.877, 8.919], [3.918, 5.877, 10.291]]}, "structure_after_relaxing": {"cell_A": [[7.836, 0.0, 0.0], [0.0, 7.836, 0.0], [0.0, 0.0, 10.958]], "symbols": ["Si", "Si", "Si", "Si", "Si", "Si", "Si", "Ge", "Si", "Si", "Si", "Si", "Si", "Si", "Ge", "Ge", "Ge", "Si", "Si", "Si", "Ge", "Si", "Ge", "Ge", "Ge", "Ge", "Ge", "Si", "Ge", "Ge", "Si", "Si"], "positions_A": [[0.008, 0.004, 0.737], [1.934, -0.007, 2.09], [1.948, 1.954, 3.423], [0.004, 1.95, 4.8], [0.008, -0.002, 6.161], [1.933, 0.024, 7.518], [1.942, 1.954, 8.856], [0.039, 1.952, 10.302], [0.029, 3.916, 0.711], [1.934, 3.925, 2.09], [1.944, 5.882, 3.43], [0.037, 5.883, 4.821], [0.028, 3.918, 6.134], [1.933, 3.894, 7.517], [1.969, 5.881, 8.877], [-0.018, 5.886, 10.308], [3.912, -0.022, 0.716], [5.903, 0.025, 2.071], [5.888, 1.934, 3.45], [3.914, 1.95, 4.747], [3.909, 0.003, 6.153], [5.902, -0.029, 7.513], [5.894, 1.933, 8.882], [3.881, 1.952, 10.243], [3.888, 3.942, 0.687], [5.903, 3.892, 2.07], [5.892, 5.903, 3.457], [3.882, 5.884, 4.768], [3.887, 3.913, 6.125], [5.903, 3.949, 7.512], [5.868, 5.903, 8.905], [3.935, 5.887, 10.251]]}}, "superlattice_before_relaxing": {"cell_A": [[7.836, 0.0, 0.0], [0.0, 7.836, 0.0], [0.0, 0.0, 33.124]], "symbols": ["Si", "Si", "Ge", "Ge", "Ge", "Si", "Si", "Ge", "Ge", "Ge", "Ge", "Ge", "Ge", "Si", "Ge", "Ge", "Si", "Ge", "Si", "Ge", "Ge", "Si", "Ge", "Si", "Si", "Ge", "Ge", "Si", "Ge", "Ge", "Si", "Si", "Si", "Si", "Ge", "Ge", "Ge", "Ge", "Ge", "Ge", "Si", "Ge", "Si", "Ge", "Si", "Ge", "Ge", "Si", "Si", "Si", "Si", "Si", "Si", "Si", "Si", "Ge", "Si", "Si", "Si", "Si", "Si", "Si", "Ge", "Ge", "Ge", "Si", "Si", "Si", "Ge", "Si", "Ge", "Ge", "Ge", "Ge", "Ge", "Si", "Ge", "Ge", "Si", "Si", "Si", "Si", "Si", "Si", "Si", "Si", "Si", "Si", "Ge", "Si", "Si", "Si", "Ge", "Ge", "Ge", "Si"], "positions_A": [[0.025, 7.836, 0.709], [1.971, 7.829, 2.03], [1.966, 1.925, 3.436], [7.813, 1.95, 4.852], [7.832, 0.004, 6.321], [1.975, 0.024, 7.676], [1.995, 1.955, 9.03], [0.035, 1.925, 10.417], [7.831, 3.919, 0.684], [1.997, 3.927, 2.052], [1.994, 5.914, 3.459], [0.013, 5.885, 4.876], [0.027, 3.913, 6.292], [1.972, 3.893, 7.68], [1.989, 5.88, 9.034], [7.813, 5.912, 10.423], [3.894, 0.004, 0.662], [5.867, 0.026, 2.053], [5.869, 1.953, 3.464], [3.94, 1.946, 4.856], [3.92, 7.812, 6.286], [5.86, 7.809, 7.682], [5.843, 1.926, 9.057], [3.887, 1.952, 10.439], [3.921, 3.915, 0.636], [5.837, 3.891, 2.076], [5.845, 5.882, 3.488], [3.907, 5.889, 4.878], [3.891, 3.939, 6.256], [5.865, 3.948, 7.687], [5.846, 5.911, 9.063], [3.937, 5.886, 10.444], [0.025, 7.836, 11.834], [1.971, 7.829, 13.155], [1.966, 1.925, 14.561], [7.813, 1.95, 15.976], [7.831, 3.919, 11.808], [1.997, 3.927, 13.177], [1.994, 5.914, 14.584], [0.013, 5.885, 16.001], [3.894, 0.004, 11.787], [5.867, 0.026, 13.178], [5.869, 1.953, 14.589], [3.94, 1.946, 15.981], [3.921, 3.915, 11.761], [5.837, 3.891, 13.2], [5.845, 5.882, 14.613], [3.907, 5.889, 16.003], [0.008, 0.004, 17.425], [1.934, 7.829, 18.777], [1.948, 1.954, 20.111], [0.004, 1.95, 21.488], [0.008, 7.834, 22.848], [1.933, 0.024, 24.205], [1.942, 1.954, 25.543], [0.039, 1.952, 26.989], [0.029, 3.916, 17.398], [1.934, 3.925, 18.777], [1.944, 5.882, 20.117], [0.037, 5.883, 21.509], [0.028, 3.918, 22.821], [1.933, 3.894, 24.204], [1.969, 5.881, 25.565], [7.818, 5.886, 26.995], [3.912, 7.814, 17.403], [5.903, 0.025, 18.758], [5.888, 1.934, 20.137], [3.914, 1.95, 21.435], [3.909, 0.003, 22.841], [5.902, 7.807, 24.2], [5.894, 1.933, 25.57], [3.881, 1.952, 26.931], [3.888, 3.942, 17.374], [5.903, 3.892, 18.757], [5.892, 5.903, 20.145], [3.882, 5.884, 21.456], [3.887, 3.913, 22.812], [5.903, 3.949, 24.199], [5.868, 5.903, 25.592], [3.935, 5.887, 26.939], [0.008, 0.004, 28.383], [1.934, 7.829, 29.735], [1.948, 1.954, 31.068], [0.004, 1.95, 32.446], [0.029, 3.916, 28.356], [1.934, 3.925, 29.735], [1.944, 5.882, 31.075], [0.037, 5.883, 32.467], [3.912, 7.814, 28.361], [5.903, 0.025, 29.716], [5.888, 1.934, 31.095], [3.914, 1.95, 32.392], [3.888, 3.942, 28.332], [5.903, 3.892, 29.715], [5.892, 5.903, 31.103], [3.882, 5.884, 32.414]]}, "superlattice_after_relaxing": {"cell_A": [[7.836, 0.0, 0.0], [0.0, 7.836, 0.0], [0.0, 0.0, 33.124]], "symbols": ["Si", "Si", "Ge", "Ge", "Ge", "Si", "Si", "Ge", "Ge", "Ge", "Ge", "Ge", "Ge", "Si", "Ge", "Ge", "Si", "Ge", "Si", "Ge", "Ge", "Si", "Ge", "Si", "Si", "Ge", "Ge", "Si", "Ge", "Ge", "Si", "Si", "Si", "Si", "Ge", "Ge", "Ge", "Ge", "Ge", "Ge", "Si", "Ge", "Si", "Ge", "Si", "Ge", "Ge", "Si", "Si", "Si", "Si", "Si", "Si", "Si", "Si", "Ge", "Si", "Si", "Si", "Si", "Si", "Si", "Ge", "Ge", "Ge", "Si", "Si", "Si", "Ge", "Si", "Ge", "Ge", "Ge", "Ge", "Ge", "Si", "Ge", "Ge", "Si", "Si", "Si", "Si", "Si", "Si", "Si", "Si", "Si", "Si", "Ge", "Si", "Si", "Si", "Ge", "Ge", "Ge", "Si"], "positions_A": [[0.028, 7.84, 0.678], [1.965, 7.84, 2.021], [1.964, 1.924, 3.437], [7.81, 1.95, 4.848], [7.832, 0.004, 6.319], [1.976, 0.025, 7.673], [1.996, 1.954, 9.029], [0.035, 1.925, 10.418], [7.835, 3.912, 0.652], [1.993, 3.915, 2.043], [1.992, 5.913, 3.442], [0.015, 5.885, 4.869], [0.027, 3.913, 6.289], [1.973, 3.892, 7.677], [1.99, 5.881, 9.033], [7.812, 5.913, 10.423], [3.89, 0.008, 0.661], [5.871, 0.02, 2.036], [5.872, 1.952, 3.449], [3.944, 1.946, 4.848], [3.921, 7.812, 6.28], [5.859, 7.807, 7.68], [5.841, 1.925, 9.057], [3.886, 1.952, 10.442], [3.918, 3.909, 0.634], [5.842, 3.895, 2.06], [5.847, 5.882, 3.48], [3.905, 5.889, 4.867], [3.891, 3.94, 6.25], [5.864, 3.949, 7.685], [5.845, 5.911, 9.062], [3.938, 5.886, 10.446], [0.025, 7.836, 11.835], [1.969, 7.826, 13.158], [1.962, 1.925, 14.556], [7.824, 1.952, 15.993], [7.831, 3.92, 11.811], [1.996, 3.931, 13.182], [1.99, 5.916, 14.598], [0.008, 5.885, 16.028], [3.894, 0.003, 11.792], [5.868, 0.028, 13.183], [5.874, 1.953, 14.602], [3.931, 1.944, 15.977], [3.922, 3.916, 11.766], [5.838, 3.89, 13.208], [5.85, 5.883, 14.62], [3.913, 5.893, 16.009], [-0.001, 0.01, 17.41], [1.926, 7.841, 18.769], [1.945, 1.953, 20.117], [0.002, 1.951, 21.49], [0.008, 7.834, 22.847], [1.932, 0.024, 24.205], [1.941, 1.955, 25.544], [0.04, 1.953, 26.997], [0.031, 3.91, 17.381], [1.928, 3.913, 18.773], [1.94, 5.883, 20.103], [0.04, 5.883, 21.508], [0.029, 3.918, 22.821], [1.933, 3.893, 24.203], [1.969, 5.88, 25.565], [7.818, 5.885, 27.001], [3.92, 7.819, 17.42], [5.91, 0.02, 18.767], [5.891, 1.936, 20.134], [3.915, 1.95, 21.432], [3.909, 0.002, 22.838], [5.902, 7.806, 24.2], [5.894, 1.933, 25.571], [3.88, 1.953, 26.932], [3.886, 3.937, 17.378], [5.909, 3.897, 18.752], [5.895, 5.901, 20.15], [3.879, 5.884, 21.45], [3.886, 3.913, 22.808], [5.902, 3.95, 24.198], [5.869, 5.903, 25.593], [3.935, 5.885, 26.939], [0.011, 0.003, 28.393], [1.941, 7.826, 29.747], [1.959, 1.956, 31.07], [0.01, 1.927, 32.422], [0.028, 3.917, 28.368], [1.938, 3.929, 29.743], [1.956, 5.88, 31.097], [0.025, 5.907, 32.454], [3.909, 7.813, 28.359], [5.896, 0.027, 29.715], [5.877, 1.924, 31.104], [3.909, 1.949, 32.424], [3.89, 3.943, 28.336], [5.9, 3.89, 29.729], [5.882, 5.913, 31.104], [3.894, 5.885, 32.456]]}, "run_times": ["r²SCAN+rVV10 relaxation of a strained layer in VASP, 2 runs (32 atoms): 747 to 1,641 s each on 16 vCPUs (AMD EPYC, Intel Xeon).", "r²SCAN and HSE06 levels of a strained layer in VASP, 2 runs (32 atoms): 1,279 to 2,499 s each on 16 vCPUs (AMD EPYC).", "r²SCAN levels of a strained layer, without and with spin–orbit coupling, in VASP, 2 runs (32 atoms): 512 to 800 s each on 16 vCPUs (AMD EPYC).", "r²SCAN relaxation of the superlattice in VASP (96 atoms): 464 s on 60 vCPUs (Intel Xeon)."]}